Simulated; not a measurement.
{"formula": "CaPd4GaSn2", "space_group": "R-3m", "property": "optical response and colour of a metal", "method": {"name": "r²SCAN", "program": "dft", "known_error": "In our tests on 21 metals, its reflectance near 633 nm missed the measured one by 4 percentage points in the median, but by 19 to 28 in copper, TiN and AuAl₂, and in an earlier test by 38 in VN."}, "notes": ["The spectrum is that of independent particles, without local fields or spin–orbit coupling. The free electrons' damping isn't calculated, but taken as 0.1 eV. The transitions between bands are smeared by 0.1 eV, and their lifetimes, which would smooth peaks and dips, are left out.", "A reflectance is a flat surface's at normal incidence, and the colour is that of its mirror reflection in daylight. They and ε are means over polarisations. The film is free-standing and has that mean ε, and the sunlight is AM1.5G. The sphere is far smaller than the wavelength, and a value for a range is a mean over photon energy. The dip is the lowest clear local minimum from 390 to 750 nm, and its place is only rough.", "The lowest plasmon is taken as the first energy at which ε₁ rises through zero with an ε₂ under 2, or under 5 if that zero is sharp. The strongest peak of energy loss can lie far higher. Over 8 eV ε₁ often grazes zero, so the plasmon can be many eV wide, and another zero could have counted. Its energy hasn't been tested against measurement."], "structure": {"cell": {"a": 4.511, "c": 25.833}, "sites": [["Ca", "3a", 0, 0, 0], ["Pd", "6c", 0, 0, 0.1387], ["Pd", "6c", 0, 0, 0.4047], ["Ga", "3b", 0, 0, 0.5], ["Sn", "6c", 0, 0, 0.2482]], "relaxed_in": "r²SCAN", "starting_structure": "a calculated one from the Alexandria database"}, "values": {"unscreened_plasma_energy_of_free_electrons_eV": 6.02, "least_unscreened_plasma_energy_over_polarisations_eV": 4.69, "polarisation_of_plasmon_and_onset": "across c", "lowest_plasmon_eV": 11.98, "interband_onset_eV": null, "reflectance_percent": {"450 nm": 43, "550 nm": 55, "633 nm": 62, "650 nm": 64}, "permittivity_at_633_nm": {"ε1": -6.1, "ε2": 12}, "dip_in_reflectance": {"wavelength_nm": 400, "reflectance_percent": 37}, "interband_ε2": {"0.5 eV": 45, "0.75 eV": 22, "1 eV": 17, "1.25 eV": 13, "1.5 eV": 13, "2 eV": 11, "3 eV": 7.1, "5 eV": 5.9}, "plasmonic_quality_−ε1/ε2_at_633_nm": 0.53, "colour_CIELAB": {"L*": 79, "a*": 2, "b*": 12, "C*": 12}, "sunlight_absorbed_by_an_opaque_piece_percent": 34, "daylight_through_a_10_nm_film_percent": 39, "width_of_hyperbolic_range_eV": 0.0, "absorption_of_a_small_sphere_in_water_um2_per_um3": {"400 to 700 nm": 29, "700 to 1350 nm": 5.0}, "mean_interband_ε2_from_800_to_2500_nm": 19}, "ground_state": {"method": "r²SCAN", "program": "dft", "energy_above_hull_meV_per_atom": 85, "magnetic_order": "none"}, "notes_on_the_results": {"notes": ["The free electrons' plasma energy is 6.02 eV (6.6 across c and 4.7 along c). The plasmon is given for light polarised across c, where the crystal conducts best. That polarisation's ε₁ first rises through zero at 2.98 eV, but with an ε₂ of 7.2 that is too damped to count as a plasmon. The lowest zero that is sharp, or has little loss, is the plasmon at 11.98 eV.", "For light polarised across c, the ε₂ of the transitions between bands is already over 1 at 0.3 eV, the lowest energy that is looked at, so no onset is given. A clear window, in which it stays under 1 just above the plasmon, is looked for only where the plasmon lies under 5 eV.", "At 633 nm, depending on the polarisation, it reflects 65% across c and 57% along c, a contrast of 8 points.", "Between 0.5 and 5 eV, a small sphere of it in water absorbs with its most prominent peak at 3.96 eV, where its cross-section for each volume is 65 μm² per μm³ and ε is −1.9 + 5.8i for the polarisation that absorbs most. The sphere's plasmon needs ε₁ near −3.5 and a small ε₂.", "From 2.98 eV to 3.58 eV, ε₁ is negative for one polarisation and positive for another, and that is the widest of several such stretches. But to count as hyperbolic it has to be larger in size than ε₂ in both, and no such range is 0.05 eV wide. Within that stretch it comes nearest at 3.23 eV, where ε is 0.91 + 8.1i across c and −0.89 + 8.0i along c."]}, "run_times": {"this_property": ["r²SCAN single point with independent-particle optics (8 atoms, 400 k-points, 134 bands, k·p interpolation between the k-points): 77 s on 4 vCPUs (AMD EPYC)."]}}